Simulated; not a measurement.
{"series": "Wet etching of Si(SiH₃)(NH₂)(OH)–SiH₃, with 3 further water molecules", "what_changes": "the etchant", "about": "These values are gathered from the members' own records, and the series may have further members that aren't given here. A pair of members is compared in the methods that have both. The methods disagree on it if two put it in opposite orders, each by more than any stated margin, and it's otherwise too close to tell if one is within that margin. Signs are counted likewise. A percentage is null where the mean size is within the margin. Agreement between methods doesn't show that they're right.", "quantities": [{"quantity": "the free-energy barrier at 25 °C, in kJ/mol, as the largest rise from the separate reactants, their complex or an intermediate", "methods_and_checks": ["Each cluster is a free molecule, whose name gives the bond that breaks after a dash, or as atoms 1 and 2 of its SMILES, and one step's rate isn't a film's etch rate. The functionals' values are def2-TZVPD single points by PySCF 2.15.1, in SMD water unless another continuum is named, on B3LYP-D4's structures, which a learned potential proposed, and with B3LYP-D4's vibrations. Any CCSD(T) is Psi4 1.11's DLPNO, with MP2's correction to the basis limit and ωB97M-V's solvation. The separate reactants are the cluster alone, and the etchant with its waters, each at 1 mol/L but for water, which is pure. Every method's barrier is along the path whose top is the lowest found by ωB97M-V, though it may start from a minimum beside that path, and every method's highest free energy is on that same path, which needn't be the lowest by the other methods. These calculations missed their check against measurements. ωB97M-V's barriers are 13 kJ/mol (17%) off on average for molecules in water, and order 49 of 53 clearly different pairs rightly, but its differences are about as far off as the measured ones are large. Against films' etch rates it's 27 kJ/mol (30%) off for Si, Ge and their compounds, and 44 (54%) too low for metals' oxides. It orders only 24 of 35 clear pairs of films rightly, and wrongly makes nitride faster than silica in dilute HF, and Ge slower than Si in H₂O₂.", {"for": ["OH⁻"], "about": "Water's own path also runs in such a bath, so a barrier above water's doesn't mean that this etchant slows the step."}, {"for": ["H₂O₂, as an oxidant", "HO₂⁻, as an oxidant"], "about": "In our oxidations by peroxides, ωB97M-V is on average 14 kJ/mol (about 12% of the barrier) above CCSD(T) at 100 highest saddles whose O–O is over 1.7 Å, by up to 49, but on average level with it at 292 shorter ones. So a barrier with a long O–O is probably too high, and its choice between two mechanisms with unlike O–O lengths is unreliable."}, {"for": ["H₂O₂, as an oxidant", "HO₂⁻, as an oxidant"], "about": "The products' complex is the lowest oxidised form that was found, which may lie further steps beyond the last saddle."}], "members": [{"member": "water", "note": "Associative.", "ωB97M-V": 72.7, "PBE0-D3(BJ)": 63.8, "r²SCAN-D4": 56.8, "LC-ωPBE-D3(BJ)": 66.7, "CCSD(T)": 83.1, "ωB97M-V in C-PCM": 77.3}, {"member": "OH⁻", "note": "Associative.", "ωB97M-V": 47.4, "PBE0-D3(BJ)": 52.8, "r²SCAN-D4": 51.6, "LC-ωPBE-D3(BJ)": 50.6, "CCSD(T)": 55.1, "ωB97M-V in C-PCM": 44.4}, {"member": "H₂O₂, as an oxidant", "note": "Oxidation in several steps.", "ωB97M-V": 68.9, "PBE0-D3(BJ)": 55.6, "r²SCAN-D4": 38.6, "LC-ωPBE-D3(BJ)": 78.8, "CCSD(T)": 83.4, "ωB97M-V in C-PCM": 68.6}, {"member": "HO₂⁻, as an oxidant", "note": "Oxidation in several steps.", "ωB97M-V": 34.2, "PBE0-D3(BJ)": 37.6, "r²SCAN-D4": 32.4, "LC-ωPBE-D3(BJ)": 56.2, "CCSD(T)": 39.1, "ωB97M-V in C-PCM": 31.6}], "agreement": {"margin": 4.0, "all methods": {"on_each_member's_sign": {"agree": 4, "disagree": 0}, "on_each_pair's_order": {"agree": 3, "disagree": 3}}, "PBE0-D3(BJ) against ωB97M-V": {"on_each_member's_sign": {"agree": 4, "disagree": 0}, "on_each_pair's_order": {"agree": 4, "disagree": 0, "too_close_to_tell": 2}, "mean_difference": -3.35, "mean_absolute_difference_as_percent_of_the_mean_size": 13.9, "mean_absolute_difference_in_changes_between_members_as_percent_of_their_mean_size": 49.9}, "r²SCAN-D4 against ωB97M-V": {"on_each_member's_sign": {"agree": 4, "disagree": 0}, "on_each_pair's_order": {"agree": 4, "disagree": 1, "too_close_to_tell": 1}, "mean_difference": -11.0, "mean_absolute_difference_as_percent_of_the_mean_size": 23.4, "mean_absolute_difference_in_changes_between_members_as_percent_of_their_mean_size": 85.8}, "LC-ωPBE-D3(BJ) against ωB97M-V": {"on_each_member's_sign": {"agree": 4, "disagree": 0}, "on_each_pair's_order": {"agree": 4, "disagree": 1, "too_close_to_tell": 1}, "mean_difference": 7.27, "mean_absolute_difference_as_percent_of_the_mean_size": 18.4, "mean_absolute_difference_in_changes_between_members_as_percent_of_their_mean_size": 66.2}, "CCSD(T) against ωB97M-V": {"on_each_member's_sign": {"agree": 4, "disagree": 0}, "on_each_pair's_order": {"agree": 5, "disagree": 0, "too_close_to_tell": 1}, "mean_difference": 9.37, "mean_absolute_difference_as_percent_of_the_mean_size": 16.8, "mean_absolute_difference_in_changes_between_members_as_percent_of_their_mean_size": 23.0}, "ωB97M-V in C-PCM against ωB97M-V": {"on_each_member's_sign": {"agree": 4, "disagree": 0}, "on_each_pair's_order": {"agree": 5, "disagree": 0, "too_close_to_tell": 1}, "mean_difference": -0.325, "mean_absolute_difference_as_percent_of_the_mean_size": 4.7, "mean_absolute_difference_in_changes_between_members_as_percent_of_their_mean_size": 18.3}}}, {"quantity": "the path's highest free energy above the separate reactants at 25 °C, in kJ/mol", "methods_and_checks": ["Each cluster is a free molecule, whose name gives the bond that breaks after a dash, or as atoms 1 and 2 of its SMILES, and one step's rate isn't a film's etch rate. The functionals' values are def2-TZVPD single points by PySCF 2.15.1, in SMD water unless another continuum is named, on B3LYP-D4's structures, which a learned potential proposed, and with B3LYP-D4's vibrations. Any CCSD(T) is Psi4 1.11's DLPNO, with MP2's correction to the basis limit and ωB97M-V's solvation. The separate reactants are the cluster alone, and the etchant with its waters, each at 1 mol/L but for water, which is pure. Every method's barrier is along the path whose top is the lowest found by ωB97M-V, though it may start from a minimum beside that path, and every method's highest free energy is on that same path, which needn't be the lowest by the other methods. These calculations missed their check against measurements. ωB97M-V's barriers are 13 kJ/mol (17%) off on average for molecules in water, and order 49 of 53 clearly different pairs rightly, but its differences are about as far off as the measured ones are large. Against films' etch rates it's 27 kJ/mol (30%) off for Si, Ge and their compounds, and 44 (54%) too low for metals' oxides. It orders only 24 of 35 clear pairs of films rightly, and wrongly makes nitride faster than silica in dilute HF, and Ge slower than Si in H₂O₂.", {"for": ["OH⁻"], "about": "Water's own path also runs in such a bath, so a barrier above water's doesn't mean that this etchant slows the step."}, {"for": ["H₂O₂, as an oxidant", "HO₂⁻, as an oxidant"], "about": "In our oxidations by peroxides, ωB97M-V is on average 14 kJ/mol (about 12% of the barrier) above CCSD(T) at 100 highest saddles whose O–O is over 1.7 Å, by up to 49, but on average level with it at 292 shorter ones. So a barrier with a long O–O is probably too high, and its choice between two mechanisms with unlike O–O lengths is unreliable."}, {"for": ["H₂O₂, as an oxidant", "HO₂⁻, as an oxidant"], "about": "The products' complex is the lowest oxidised form that was found, which may lie further steps beyond the last saddle."}], "members": [{"member": "water", "ωB97M-V": 72.7, "PBE0-D3(BJ)": 63.8, "r²SCAN-D4": 56.8, "LC-ωPBE-D3(BJ)": 66.7, "CCSD(T)": 83.1, "ωB97M-V in C-PCM": 77.3}, {"member": "OH⁻", "ωB97M-V": 40.0, "PBE0-D3(BJ)": 42.6, "r²SCAN-D4": 36.2, "LC-ωPBE-D3(BJ)": 47.6, "CCSD(T)": 44.6, "ωB97M-V in C-PCM": 37.9}, {"member": "H₂O₂, as an oxidant", "ωB97M-V": 68.9, "PBE0-D3(BJ)": 55.6, "r²SCAN-D4": 38.6, "LC-ωPBE-D3(BJ)": 75.3, "CCSD(T)": 83.4, "ωB97M-V in C-PCM": 68.6}, {"member": "HO₂⁻, as an oxidant", "ωB97M-V": 34.2, "PBE0-D3(BJ)": 37.6, "r²SCAN-D4": 30.2, "LC-ωPBE-D3(BJ)": 56.2, "CCSD(T)": 39.1, "ωB97M-V in C-PCM": 31.6}], "agreement": {"margin": 4.0, "all methods": {"on_each_member's_sign": {"agree": 4, "disagree": 0}, "on_each_pair's_order": {"agree": 3, "disagree": 2, "too_close_to_tell": 1}}, "PBE0-D3(BJ) against ωB97M-V": {"on_each_member's_sign": {"agree": 4, "disagree": 0}, "on_each_pair's_order": {"agree": 5, "disagree": 0, "too_close_to_tell": 1}, "mean_difference": -4.05, "mean_absolute_difference_as_percent_of_the_mean_size": 13.1, "mean_absolute_difference_in_changes_between_members_as_percent_of_their_mean_size": 42.7}, "r²SCAN-D4 against ωB97M-V": {"on_each_member's_sign": {"agree": 4, "disagree": 0}, "on_each_pair's_order": {"agree": 4, "disagree": 0, "too_close_to_tell": 2}, "mean_difference": -13.5, "mean_absolute_difference_as_percent_of_the_mean_size": 25.0, "mean_absolute_difference_in_changes_between_members_as_percent_of_their_mean_size": 63.3}, "LC-ωPBE-D3(BJ) against ωB97M-V": {"on_each_member's_sign": {"agree": 4, "disagree": 0}, "on_each_pair's_order": {"agree": 4, "disagree": 1, "too_close_to_tell": 1}, "mean_difference": 7.5, "mean_absolute_difference_as_percent_of_the_mean_size": 19.5, "mean_absolute_difference_in_changes_between_members_as_percent_of_their_mean_size": 59.0}, "CCSD(T) against ωB97M-V": {"on_each_member's_sign": {"agree": 4, "disagree": 0}, "on_each_pair's_order": {"agree": 5, "disagree": 0, "too_close_to_tell": 1}, "mean_difference": 8.6, "mean_absolute_difference_as_percent_of_the_mean_size": 15.9, "mean_absolute_difference_in_changes_between_members_as_percent_of_their_mean_size": 24.4}, "ωB97M-V in C-PCM against ωB97M-V": {"on_each_member's_sign": {"agree": 4, "disagree": 0}, "on_each_pair's_order": {"agree": 5, "disagree": 0, "too_close_to_tell": 1}, "mean_difference": -0.1, "mean_absolute_difference_as_percent_of_the_mean_size": 4.4, "mean_absolute_difference_in_changes_between_members_as_percent_of_their_mean_size": 16.2}}}, {"quantity": "the free energy of the whole reaction with the neutral reagent, between separate molecules with no explicit water at 25 °C, in kJ/mol", "methods_and_checks": ["Each cluster is a free molecule, whose name gives the bond that breaks after a dash, or as atoms 1 and 2 of its SMILES, and one step's rate isn't a film's etch rate. The functionals' values are def2-TZVPD single points by PySCF 2.15.1, in SMD water unless another continuum is named, on B3LYP-D4's structures, which a learned potential proposed, and with B3LYP-D4's vibrations. Any CCSD(T) is Psi4 1.11's DLPNO, with MP2's correction to the basis limit and ωB97M-V's solvation. The separate reactants are the cluster alone, and the etchant with its waters, each at 1 mol/L but for water, which is pure.", "Against eight measured equilibria, ωB97M-V's net reactions are 28 kJ/mol (109%) too favourable for the four in which HF replaces a borate's OH, and 6 (47%) off on average for the rest."], "members": [{"member": "water", "ωB97M-V": -121.1, "PBE0-D3(BJ)": -100.2, "r²SCAN-D4": -116.6, "LC-ωPBE-D3(BJ)": -105.9, "CCSD(T)": -115.7, "ωB97M-V in C-PCM": -125.4}, {"member": "H₂O₂, as an oxidant", "ωB97M-V": -539.5, "PBE0-D3(BJ)": -513.1, "r²SCAN-D4": -529.6, "LC-ωPBE-D3(BJ)": -527.5, "CCSD(T)": -549.2, "ωB97M-V in C-PCM": -541.9}, {"member": "peracetic acid, as an oxidant", "ωB97M-V": -542.9, "PBE0-D3(BJ)": -514.1, "r²SCAN-D4": -523.5, "LC-ωPBE-D3(BJ)": -531.9, "CCSD(T)": -549.8, "ωB97M-V in C-PCM": -543.3}], "agreement": {"margin": 4.0, "all methods": {"on_each_member's_sign": {"agree": 3, "disagree": 0}, "on_each_pair's_order": {"agree": 2, "disagree": 1}}, "PBE0-D3(BJ) against ωB97M-V": {"on_each_member's_sign": {"agree": 3, "disagree": 0}, "on_each_pair's_order": {"agree": 2, "disagree": 0, "too_close_to_tell": 1}, "mean_difference": 25.4, "mean_absolute_difference_as_percent_of_the_mean_size": 6.3, "mean_absolute_difference_in_changes_between_members_as_percent_of_their_mean_size": 1.9}, "r²SCAN-D4 against ωB97M-V": {"on_each_member's_sign": {"agree": 3, "disagree": 0}, "on_each_pair's_order": {"agree": 2, "disagree": 0, "too_close_to_tell": 1}, "mean_difference": 11.3, "mean_absolute_difference_as_percent_of_the_mean_size": 2.8, "mean_absolute_difference_in_changes_between_members_as_percent_of_their_mean_size": 3.5}, "LC-ωPBE-D3(BJ) against ωB97M-V": {"on_each_member's_sign": {"agree": 3, "disagree": 0}, "on_each_pair's_order": {"agree": 2, "disagree": 0, "too_close_to_tell": 1}, "mean_difference": 12.7, "mean_absolute_difference_as_percent_of_the_mean_size": 3.2, "mean_absolute_difference_in_changes_between_members_as_percent_of_their_mean_size": 1.0}, "CCSD(T) against ωB97M-V": {"on_each_member's_sign": {"agree": 3, "disagree": 0}, "on_each_pair's_order": {"agree": 2, "disagree": 0, "too_close_to_tell": 1}, "mean_difference": -3.73, "mean_absolute_difference_as_percent_of_the_mean_size": 1.8, "mean_absolute_difference_in_changes_between_members_as_percent_of_their_mean_size": 3.6}, "ωB97M-V in C-PCM against ωB97M-V": {"on_each_member's_sign": {"agree": 3, "disagree": 0}, "on_each_pair's_order": {"agree": 2, "disagree": 0, "too_close_to_tell": 1}, "mean_difference": -2.37, "mean_absolute_difference_as_percent_of_the_mean_size": 0.6, "mean_absolute_difference_in_changes_between_members_as_percent_of_their_mean_size": 0.9}}}]}